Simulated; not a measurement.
{"formula": "BaSr2LaRh", "space_group": "P4/mmm", "property": "electric field gradients and quadrupole couplings", "method": {"name": "r²SCAN", "program": "dft", "known_error": "These runs use the DFT code's usual PAW data, as the ground state did."}, "notes": ["The gradients are for atoms at rest. Vzz is the tensor's principal value of largest size. A coupling is the size of eQVzz/h, for the isotope's tabulated quadrupole moment Q (Stone, IAEA, INDC(NDS)-0833, 2021).", "The gradients are those of the magnetic state, whose order, uneven filling of the orbitals or slight distortion can give a site a gradient or an asymmetry that the structure's symmetry forbids. Where it makes a site's atoms differ, the largest is given. An NQR line leaves out the hyperfine field of that order, which would split it."], "caution": "Some of these results are doubtful; see the notes after them.", "values": {"sites": {"Ba": {"Vzz_1e21_V_per_m2": 0.39, "asymmetry": 0.0, "isotope": "137Ba", "quadrupole_coupling_size_MHz": 2.2, "highest_NQR_line_MHz": 1.1}, "Sr": {"Vzz_1e21_V_per_m2": -9.6, "asymmetry": 0.14, "isotope": "87Sr", "quadrupole_coupling_size_MHz": 70.8, "highest_NQR_line_MHz": 11.8}, "La": {"Vzz_1e21_V_per_m2": -4.19, "asymmetry": 0.0, "Vzz_axis": "along c (towards a neighbouring Rh)", "isotope": "139La", "quadrupole_coupling_size_MHz": 20.9, "highest_NQR_line_MHz": 4.47}, "Rh": {"Vzz_1e21_V_per_m2": 13.0, "asymmetry": 0.0}}}, "structure": {"cell": {"a": 6.257, "c": 5.452}, "sites": [["Ba", "1a", 0, 0, 0], ["Sr", "2e", 0, 0.5, 0.5], ["La", "1c", 0.5, 0.5, 0], ["Rh", "1d", 0.5, 0.5, 0.5]], "relaxed_in": "r²SCAN", "starting_structure": "a calculated one from the Alexandria database"}, "ground_state": {"method": "r²SCAN", "program": "dft", "energy_above_hull_meV_per_atom": null, "magnetic_order": "ferromagnetic"}, "notes_on_the_results": {"notes": ["At Ba, Sr and Rh, a coarser mesh of k-points may change the gradient by up to a quarter, or by 0.04 × 10²¹ V/m² where it is small.", "The remaining notes are on the crystal's structure and ground state.", "DFT often gives a metal weak moments that the real one lacks, so this one's may not be real.", "We don't give the energy above the hull, which is in doubt."]}, "run_times": {"this_property": ["r²SCAN single point with electric field gradients (5 atoms, 1,936 k-points, spin-polarised): 2.8 min on 4 vCPUs (Intel Xeon).", "r²SCAN single point with electric field gradients on a coarser k-mesh as a check (5 atoms, 800 k-points, spin-polarised): 76 s on 4 vCPUs (Intel Xeon).", "Together these used 16 vCPU-minutes."]}}